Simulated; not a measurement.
{"formula": "LaNb2N3", "space_group": "Immm", "property": "optical response and colour of a metal", "method": {"name": "r²SCAN", "program": "dft", "known_error": "In our tests on 21 metals, its reflectance near 633 nm missed the measured one by 4 percentage points in the median, but by 19 to 28 in copper, TiN and AuAl₂, and in an earlier test by 38 in VN."}, "notes": ["The spectrum is that of independent particles, without local fields or spin–orbit coupling. The free electrons' damping isn't calculated, but taken as 0.1 eV. The transitions between bands are smeared by 0.1 eV, and their lifetimes, which would smooth peaks and dips, are left out.", "A reflectance is a flat surface's at normal incidence, and the colour is that of its mirror reflection in daylight. They and ε are means over polarisations. The film is free-standing and has that mean ε, and the sunlight is AM1.5G. The sphere is far smaller than the wavelength, and a value for a range is a mean over photon energy.", "r²SCAN misplaces the f levels of La, so the transitions from or to them are unreliable.", "The lowest plasmon is taken as the first energy at which ε₁ rises through zero with an ε₂ under 2, or under 5 if that zero is sharp. The strongest peak of energy loss can lie far higher. Over 8 eV ε₁ often grazes zero, so the plasmon can be many eV wide, and another zero could have counted. Its energy hasn't been tested against measurement."], "structure": {"cell": {"a": 3.337, "b": 4.274, "c": 11.083}, "sites": [["La", "2a", 0, 0, 0], ["Nb", "4i", 0, 0, 0.312], ["N", "2c", 0.5, 0.5, 0], ["N", "4j", 0.5, 0, 0.1833]], "relaxed_in": "r²SCAN", "starting_structure": "a calculated one from the Alexandria database"}, "values": {"unscreened_plasma_energy_of_free_electrons_eV": 4.37, "least_unscreened_plasma_energy_over_polarisations_eV": 3.32, "polarisation_of_plasmon_and_onset": "along b", "lowest_plasmon_eV": 14.01, "interband_onset_eV": null, "reflectance_percent": {"450 nm": 46, "550 nm": 46, "633 nm": 49, "650 nm": 49}, "permittivity_at_633_nm": {"ε1": 2.4, "ε2": 17}, "interband_ε2": {"0.5 eV": 20, "0.75 eV": 40, "1 eV": 18, "1.25 eV": 16, "1.5 eV": 16, "2 eV": 17, "3 eV": 11, "5 eV": 6.1}, "colour_CIELAB": {"L*": 74, "a*": 1, "b*": 1, "C*": 2}, "sunlight_absorbed_by_an_opaque_piece_percent": 48, "daylight_through_a_10_nm_film_percent": 30, "width_of_hyperbolic_range_eV": 0.0, "absorption_of_a_small_sphere_in_water_um2_per_um3": {"400 to 700 nm": 18, "700 to 1350 nm": 6.7}, "mean_interband_ε2_from_800_to_2500_nm": 23}, "ground_state": {"method": "r²SCAN", "program": "dft", "energy_above_hull_meV_per_atom": 23, "magnetic_order": "none"}, "notes_on_the_results": {"notes": ["The free electrons' plasma energy is 4.37 eV (3.3 along a, 5.8 along b and 3.6 along c). The plasmon is given for light polarised along b, where the crystal conducts best. That polarisation's ε₁ first rises through zero at 3.31 eV, but with an ε₂ of 6.0 that is too damped to count as a plasmon. The lowest zero that is sharp, or has little loss, is the plasmon at 14.01 eV.", "Up to 8 eV, the mean ε₂ of the transitions between bands has a local peak of 40 at 0.8 eV. For light polarised along b, the ε₂ of the transitions between bands is already over 1 at 0.3 eV, the lowest energy that is looked at, so no onset is given. A clear window, in which it stays under 1 just above the plasmon, is looked for only where the plasmon lies under 5 eV.", "At 633 nm, by axis, ε is 3.7 + 17i along a, −0.36 + 15i along b and 3.8 + 19i along c.", "Between 0.5 and 5 eV, a small sphere of it in water absorbs with its most prominent peak at 4.60 eV, where its cross-section for each volume is 44 μm² per μm³ and ε is 0.86 + 6.7i for the polarisation that absorbs most. The sphere's plasmon needs ε₁ near −3.5 and a small ε₂.", "From 0.93 eV to 3.43 eV, ε₁ is negative for one polarisation and positive for another, and that is the widest of several such stretches. But to count as hyperbolic it has to be larger in size than ε₂ in both, and no such range is 0.05 eV wide. Within that stretch it comes nearest at 1.44 eV, where ε is 9.6 + 15i along a, −7.9 + 12i along b and 8.8 + 21i along c."]}, "run_times": {"this_property": ["r²SCAN single point with independent-particle optics (6 atoms, 800 k-points, 400-point k-mesh for the optics, 75 bands, k·p interpolation between the k-points): 48 s on 4 vCPUs (AMD EPYC)."]}}